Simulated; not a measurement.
{"material": "amorphous SiO₂/largely crystalline HfO₂ with an oxide layer of 50% Sc and 50% W", "family": "dipole layers between amorphous silica and largely crystalline hafnia", "design": {"dopant": "W", "codopant": "Sc", "share": 50}, "added_cations_1e14_per_cm2": {"Sc": 3.63, "W": 3.63}, "method": "Learned potentials made this structure. NEP89 quenched the two films, and PET-MAD relaxed them, and then, with every mass set to 25 u, melted the middle of the stack at 5000 K, held it at 3200 K for 4.5 ps, cooled it to 1400 K in 9 ps and then to 100 K, and relaxed it. r²SCAN at 500 eV (PAW, Γ point, dipole correction) then relaxed it for up to 12 steps, towards 0.12 eV/Å. Atoms tagged 0 stayed where the potentials put them, and those tagged 2 moved as one body. The undoped stacks' and crystalline oxides' values were calculated beforehand in the DFT code, with the same PAW files. A threshold shift is the vacuum step of a blank, which is the same stack with a layer of HfO₂, less this stack's.", "check_against_measurements": "This method missed its check: for six elements, differences between mean shifts were 0.32 V off, where 0.25 was allowed and predicting no change gives 0.44. That supports a large change's direction, and not its size. The other quantities are unchecked. Measured with Sc alone, in other stacks: −0.05 V for a whole film of its oxide, with fixed charge taken out (Adachi et al., ECS Transactions 11(4), 157, 2007). No measured shift was compared for W.", "limits": "There is no silicon channel, gate metal or fixed charge, and the layer was put at the interface by hand. The potentials have no explicit long-range electrostatics. PET-MAD's energies favour large dipoles more than r²SCAN's do, so it probably exaggerates differences between layers. The slab's free faces can set its gap. The melt's height is fixed by an assumed volume for each oxide, which the added thickness mostly repeats.", "note": "This is one small glass. Its step scatters from glass to glass by 0.6 to 1.2 V, depending on the layer, so only the mean of many is a prediction. A state's shares are as the DFT code divides it among the atoms, and another division would give other shares.", "zero_of_the_shifts": "The blank only adds HfO₂ to HfO₂, which should shift nothing, yet its vacuum step lies 0.26 ± 0.05 V from that of the stack with no layer, for an unknown cause. So the zero of these shifts is unsure by about that much, and those from the blank were mostly more negative than the measured ones. This layer's mean shift is negative from the blank and positive from the stack with no layer, so the calculation doesn't show which way it moves a threshold.", "threshold_shift_of_all_cells_V": {"mean": -0.121, "standard_error": 0.074, "cells": 128, "mean_from_the_stack_with_no_layer": 0.144}, "r2SCAN": {"vacuum_step_hafnia_less_silica_eV": -1.084, "slab_gap_eV": 3.135, "highest_filled_state_shares": {"O": 0.93, "Si": 0.0, "Hf": 0.02, "W": 0.01, "Sc": 0.04}, "lowest_empty_state_shares": {"O": 0.38, "Si": 0.02, "Hf": 0.01, "W": 0.56, "Sc": 0.03}, "threshold_shift_V": 0.067, "largest_force_left_eV_per_angstrom": 1.676, "dopants": {"Sc": {"effective_coordination_number": 4.73, "oxygen_bond_angstrom": 2.074, "share_of_its_oxygens_on_Si": 0.12, "share_of_its_oxygens_on_Hf": 0.62}, "W": {"effective_coordination_number": 4.98, "oxygen_bond_angstrom": 1.865, "share_of_its_oxygens_on_Si": 0.23, "share_of_its_oxygens_on_Hf": 0.59}}, "Si_O_Si_bridges": 41, "oxygens_on_one_Si": 13, "O_O_bonds": 0}, "structure_from_the_learned_potentials": {"cell_angstrom": [10.5, 10.5, 30.0], "elements": "O Si O O O Si Si Si Si O O Si O O O O Si O O O O O O Si O Si O O O O O Si O O O O Si O O Si O O Si O Si Si O O O Si Si Si Si O Si Si O Si O O O Si Si O O O O O O O O O O Hf O O O Hf Hf Hf O O O Hf O O O O Hf Hf Hf Hf O Hf Hf O O O O O Hf Hf O O O Hf Hf Hf O O O O O O O Hf O O O O O O O Hf O O Hf Hf Hf O O Hf O O O O Hf O O O O O O Hf W Sc O W Sc O O Sc O O O O O W O O O O O O O O Sc W O O", "tags": "10011101111111000001100011010111011110101011100001010001110100000111000122221112212121111111212211222121222122221112111221121212211122112211221211111111111111111111111111", "positions_angstrom": [[5.186, 8.199, 12.011], [4.524, 10.298, 6.014], [1.972, 4.996, 6.56], [3.189, 10.472, 10.027], [4.033, 3.001, 10.78], [2.226, 2.417, 13.548], [3.104, 3.962, 7.13], [9.171, 5.223, 13.325], [6.231, 8.951, 11.061], [0.646, 8.027, 10.885], [5.251, 9.93, 17.741], [0.597, 8.791, 12.353], [2.05, 1.514, 12.191], [7.344, 2.973, 10.695], [4.598, 0.019, 7.652], [3.506, 0.895, 5.35], [0.924, 6.164, 7.025], [7.426, 4.479, 6.407], [9.435, 8.549, 8.724], [0.141, 5.221, 12.692], [7.044, 10.233, 11.628], [1.912, 10.171, 6.955], [0.801, 6.593, 8.594], [9.848, 1.529, 6.358], [0.506, 8.226, 13.854], [5.032, 6.231, 15.932], [3.828, 8.836, 5.789], [8.742, 1.532, 12.305], [4.62, 3.964, 6.463], [3.614, 2.09, 14.32], [2.072, 4.968, 10.846], [10.342, 7.453, 9.586], [3.237, 8.404, 8.308], [2.286, 3.988, 13.26], [6.301, 2.091, 13.12], [2.501, 6.602, 12.844], [2.936, 0.262, 11.61], [7.57, 10.186, 7.607], [8.365, 6.488, 12.718], [2.565, 8.672, 6.834], [9.797, 9.75, 12.169], [9.697, 3.078, 6.764], [7.59, 2.659, 12.278], [7.48, 8.009, 10.72], [8.036, 6.588, 11.13], [2.15, 1.126, 6.233], [9.974, 0.565, 7.671], [9.91, 5.659, 6.641], [6.497, 2.114, 6.994], [3.212, 4.1, 10.124], [7.138, 0.727, 6.423], [8.628, 0.136, 11.514], [8.919, 4.444, 7.112], [8.658, 4.427, 8.731], [4.135, 9.626, 8.936], [7.31, 4.23, 9.666], [5.487, 9.212, 9.663], [1.749, 5.26, 12.438], [6.092, 4.233, 8.609], [2.161, 9.45, 12.285], [2.488, 2.455, 7.129], [8.942, 10.105, 8.489], [6.124, 3.7, 7.066], [1.508, 7.546, 6.351], [8.492, 1.073, 5.578], [7.0, 5.46, 10.667], [8.864, 0.303, 9.93], [9.362, 6.374, 10.266], [3.309, 4.565, 8.595], [6.03, 0.002, 5.478], [0.724, 1.404, 5.501], [0.235, 1.746, 18.085], [3.611, 2.794, 22.832], [5.361, 3.91, 23.113], [0.115, 5.321, 22.631], [5.355, 5.281, 24.582], [3.654, 1.788, 19.064], [7.18, 0.258, 20.491], [7.105, 5.772, 20.502], [7.114, 1.328, 24.222], [7.112, 0.071, 22.641], [3.636, 4.301, 19.053], [1.86, 0.031, 24.594], [3.642, 0.321, 20.454], [7.109, 8.045, 22.824], [0.221, 9.427, 19.042], [1.804, 6.79, 20.823], [0.376, 6.995, 18.914], [3.821, 8.025, 13.363], [3.613, 5.648, 20.557], [0.11, 5.576, 20.516], [8.801, 3.105, 19.249], [3.6, 5.321, 22.631], [1.963, 3.019, 19.207], [8.865, 3.909, 23.116], [8.858, 5.284, 24.583], [7.114, 1.764, 19.021], [5.33, 4.258, 21.038], [8.867, 0.032, 24.593], [5.362, 0.032, 24.596], [5.359, 9.162, 23.123], [4.008, 2.953, 16.225], [3.608, 0.07, 22.639], [5.392, 9.466, 20.739], [0.114, 2.794, 22.834], [3.605, 6.572, 24.217], [1.862, 3.912, 23.12], [0.081, 0.204, 20.562], [0.113, 0.072, 22.635], [0.108, 8.046, 22.826], [5.365, 2.474, 24.642], [1.854, 7.725, 24.646], [8.864, 4.208, 20.973], [6.627, 10.014, 14.162], [1.891, 4.203, 20.963], [3.613, 1.325, 24.222], [8.94, 6.735, 20.542], [1.702, 1.424, 20.52], [1.859, 9.314, 20.963], [1.864, 2.474, 24.65], [5.36, 7.722, 24.644], [8.84, 9.457, 20.998], [1.807, 8.282, 17.152], [7.107, 6.575, 24.212], [9.259, 5.334, 14.97], [7.104, 5.32, 22.627], [5.352, 2.976, 19.447], [8.86, 9.162, 23.119], [0.114, 1.323, 24.223], [5.402, 1.446, 20.816], [4.183, 4.86, 15.96], [8.887, 8.161, 18.849], [7.116, 2.795, 22.829], [8.855, 7.724, 24.643], [5.516, 2.76, 17.43], [0.129, 4.077, 19.1], [1.858, 9.162, 23.12], [3.607, 8.045, 22.832], [5.408, 1.253, 15.658], [9.182, 8.16, 16.892], [1.858, 5.282, 24.593], [8.863, 2.475, 24.649], [5.318, 6.738, 20.657], [0.108, 6.576, 24.216], [5.365, 0.631, 13.944], [0.217, 8.585, 15.883], [4.005, 9.58, 14.682], [0.972, 1.404, 16.429], [6.561, 0.725, 17.349], [4.889, 6.833, 14.452], [9.006, 5.739, 17.762], [5.358, 8.143, 19.047], [8.46, 3.229, 16.916], [9.062, 1.518, 20.485], [1.032, 2.185, 14.68], [3.075, 9.594, 18.888], [6.605, 5.629, 16.141], [1.805, 8.142, 19.317], [4.779, 7.422, 16.976], [3.393, 7.173, 19.097], [2.445, 0.482, 16.541], [2.167, 3.014, 17.034], [10.346, 0.112, 15.927], [8.249, 3.924, 13.056], [7.075, 7.192, 18.937], [7.646, 9.826, 18.727], [3.636, 9.218, 16.768], [8.248, 4.941, 16.471], [7.098, 4.311, 19.099], [4.381, 0.264, 12.341]]}, "structure_after_r2SCAN": {"cell_angstrom": [10.5, 10.5, 30.0], "elements": "O Si O O O Si Si Si Si O O Si O O O O Si O O O O O O Si O Si O O O O O Si O O O O Si O O Si O O Si O Si Si O O O Si Si Si Si O Si Si O Si O O O Si Si O O O O O O O O O O Hf O O O Hf Hf Hf O O O Hf O O O O Hf Hf Hf Hf O Hf Hf O O O O O Hf Hf O O O Hf Hf Hf O O O O O O O Hf O O O O O O O Hf O O Hf Hf Hf O O Hf O O O O Hf O O O O O O Hf W Sc O W Sc O O Sc O O O O O W O O O O O O O O Sc W O O", "tags": "10011101111111000001100011010111011110101011100001010001110100000111000122221112212121111111212211222121222122221112111221121212211122112211221211111111111111111111111111", "positions_angstrom": [[5.145, 8.201, 11.913], [4.524, 10.298, 6.014], [1.972, 4.996, 6.56], [3.23, 10.542, 9.958], [4.137, 3.09, 10.78], [2.333, 2.462, 13.469], [3.104, 3.962, 7.13], [9.124, 5.201, 13.29], [6.245, 8.928, 11.021], [0.747, 8.103, 10.801], [5.818, 9.89, 17.51], [0.766, 8.873, 12.258], [2.206, 1.594, 12.091], [7.283, 2.896, 10.635], [4.598, 0.019, 7.652], [3.506, 0.895, 5.35], [0.924, 6.164, 7.025], [7.426, 4.479, 6.407], [9.435, 8.549, 8.724], [0.084, 5.212, 12.618], [7.106, 10.112, 11.727], [1.912, 10.171, 6.955], [0.801, 6.593, 8.594], [9.848, 1.529, 6.358], [0.759, 8.368, 13.764], [5.23, 6.203, 15.718], [3.828, 8.836, 5.789], [8.702, 1.517, 12.291], [4.62, 3.964, 6.463], [3.73, 2.194, 14.256], [2.01, 4.816, 10.803], [10.366, 7.477, 9.578], [3.237, 8.404, 8.308], [2.255, 4.046, 13.282], [6.284, 2.159, 13.144], [2.438, 6.586, 12.606], [3.083, 0.333, 11.547], [7.57, 10.186, 7.607], [8.332, 6.508, 12.734], [2.565, 8.672, 6.834], [9.979, 9.836, 12.083], [9.697, 3.078, 6.764], [7.554, 2.647, 12.225], [7.455, 7.96, 10.642], [8.057, 6.586, 11.138], [2.15, 1.126, 6.233], [9.974, 0.565, 7.671], [9.91, 5.659, 6.641], [6.497, 2.114, 6.994], [3.271, 4.129, 10.13], [7.138, 0.727, 6.423], [8.662, 0.109, 11.53], [8.919, 4.444, 7.112], [8.658, 4.427, 8.731], [4.135, 9.626, 8.936], [7.311, 4.188, 9.656], [5.514, 9.251, 9.634], [1.673, 5.22, 12.357], [6.092, 4.233, 8.609], [2.31, 9.517, 12.184], [2.488, 2.455, 7.129], [8.942, 10.105, 8.489], [6.124, 3.7, 7.066], [1.508, 7.546, 6.351], [8.492, 1.073, 5.578], [7.077, 5.423, 10.652], [8.802, 0.291, 9.93], [9.423, 6.412, 10.323], [3.309, 4.565, 8.595], [6.03, 0.002, 5.478], [0.724, 1.404, 5.501], [0.534, 1.527, 18.134], [4.074, 2.694, 22.358], [5.824, 3.811, 22.64], [0.578, 5.221, 22.158], [5.818, 5.182, 24.108], [4.142, 1.736, 18.361], [7.653, 0.176, 20.02], [7.511, 5.694, 20.071], [7.577, 1.228, 23.749], [7.575, -0.029, 22.167], [4.057, 4.154, 18.541], [2.323, -0.068, 24.121], [4.165, 0.287, 20.004], [7.572, 7.945, 22.35], [0.709, 9.337, 18.509], [2.256, 6.645, 20.384], [0.768, 6.915, 18.548], [3.801, 7.93, 13.235], [4.056, 5.506, 20.091], [0.515, 5.491, 20.086], [9.321, 2.908, 18.866], [4.063, 5.222, 22.158], [2.352, 2.893, 18.868], [9.328, 3.81, 22.642], [9.321, 5.185, 24.109], [7.57, 1.689, 18.544], [5.848, 4.155, 20.509], [9.33, -0.068, 24.119], [5.825, -0.067, 24.122], [5.822, 9.063, 22.649], [4.236, 2.974, 16.204], [4.071, -0.03, 22.165], [5.856, 9.393, 20.353], [0.577, 2.695, 22.36], [4.068, 6.473, 23.743], [2.325, 3.812, 22.646], [0.538, 0.113, 20.03], [0.576, -0.028, 22.161], [0.571, 7.946, 22.353], [5.828, 2.375, 24.169], [2.317, 7.625, 24.173], [9.252, 4.113, 20.504], [6.883, 10.344, 14.363], [2.373, 4.09, 20.53], [4.076, 1.226, 23.749], [9.346, 6.636, 20.174], [2.289, 1.289, 20.134], [2.23, 9.175, 20.482], [2.327, 2.375, 24.176], [5.822, 7.622, 24.171], [9.334, 9.339, 20.496], [2.345, 8.145, 16.901], [7.57, 6.475, 23.738], [9.167, 5.144, 14.897], [7.567, 5.221, 22.154], [5.86, 2.912, 18.889], [9.323, 9.063, 22.645], [0.577, 1.224, 23.749], [5.837, 1.399, 20.285], [4.294, 4.888, 15.872], [9.312, 8.05, 18.478], [7.579, 2.696, 22.355], [9.318, 7.625, 24.17], [6.135, 2.933, 16.836], [0.585, 4.002, 18.708], [2.32, 9.063, 22.646], [4.07, 7.946, 22.359], [5.21, 1.076, 15.723], [9.624, 8.108, 16.544], [2.321, 5.183, 24.12], [9.326, 2.376, 24.176], [5.722, 6.639, 20.279], [0.57, 6.477, 23.743], [5.388, 0.656, 13.948], [0.665, 8.737, 15.799], [4.214, 9.57, 14.421], [0.952, 1.359, 16.221], [7.173, 0.515, 16.828], [4.918, 6.717, 14.22], [9.311, 5.774, 17.456], [5.701, 8.06, 18.69], [9.082, 3.114, 16.725], [9.438, 1.386, 20.204], [1.075, 2.036, 14.467], [3.61, 9.484, 18.543], [6.761, 5.605, 16.009], [2.253, 8.001, 18.887], [5.102, 7.56, 16.606], [3.827, 7.013, 18.681], [2.27, 0.245, 16.171], [2.2, 2.855, 16.732], [10.182, 0.211, 15.889], [8.22, 3.937, 12.895], [7.463, 7.2, 18.604], [8.232, 9.826, 18.27], [4.086, 9.395, 16.52], [8.322, 4.77, 16.527], [7.547, 4.321, 18.493], [4.547, 0.379, 12.225]]}, "run_times": ["melt and quench of 2 cells with the learned potential PET-MAD, 64 runs (170 atoms): 4,254 to 5,451 s each on 4 vCPUs (AMD EPYC).", "r²SCAN relaxation, 128 runs (170 atoms): 150 to 1,060 s each on 16 vCPUs (AMD EPYC, Intel Xeon).", "HSE06 single point, 4 runs (170 atoms): 448 to 1,343 s each on 16 vCPUs (AMD EPYC, Intel Xeon)."]}